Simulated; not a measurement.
{"property": "migration barrier of a dopant or an impurity", "host": "W", "host_structure": "bcc", "guest": "Co", "defect": "Co on a site of W, paired with a vacancy of W", "definition": "The highest point of the lowest path that was found on which the guest can travel without end in at least one direction, counted from the defect's lowest form (a form is a relaxed local minimum). As for diffusion in equilibrium, the path needn't pass through that form, though a guest that starts there has to get out of it first. Only paths on which the vacancy stays within 4.5 Å of the guest's site count, so the path has any way that the vacancy needs round the guest as well as their exchange. It leaves out the energy to form the vacancy.", "method": "Plane-wave PAW DFT in our DFT code, on the host's r²SCAN lattice, with the supercell fixed and all atoms free. Forms were relaxed from many starts and joined by climbing-image elastic bands, in r²SCAN at 420 eV, in 128 sites with 2×2×2 k-points. In all it took 11 relaxations and 12 bands in r²SCAN. r²SCAN's barrier is from single points on the deciding structures, at 520 eV with 4×4×4 k-points. The moments were free, from one start in which none was reversed. There is no zero-point, thermal, spin–orbit or added dispersion term.", "known_errors": "r²SCAN missed 10 measured activation energies of solutes in Cu and Al by 0.23 eV on average (at worst 0.56 too low). No other host was checked. The search can miss a lower form or path. A second one, with other random starts and twice the effort, moved 3 of 97 barriers by over 0.1 eV. VASP, on the same structures, came within 0.02 eV of 18 r²SCAN barriers of closed-shell defects in hosts with a gap, on average, and 0.11 at worst.", "migration_barrier_eV": {"r2SCAN": 1.84}, "r2SCAN_barrier_is_for_travel": "in all three dimensions", "highest_hop_in_which_the_guest_moves": {"top_over_the_lowest_form_eV": {"r2SCAN": 0.92}, "top_over_its_own_lower_end_in_r2SCAN_as_relaxed_eV": 0.8}, "diffusion_by_thermal_vacancies": {"about": "The activation energy is the formation energy, less the binding (positive if they attract), plus the migration barrier, all in r²SCAN.", "r2SCAN_vacancy_formation_eV": 3.67, "r2SCAN_binding_of_the_lowest_pair_eV": 0.15, "r2SCAN_activation_energy_eV": 5.36}, "directions": {"about": "These are r²SCAN's as relaxed, and those by extent count from form A. Directions and planes are in the conventional cell, and stand for their equivalents, which together may span more dimensions than one path does. All but the lowest had a lighter search, and so are upper bounds.", "r2SCAN_barriers_by_extent_of_travel_eV": {"in all three dimensions": 1.65}}, "path": {"about": "Structures and energies here are r²SCAN's as relaxed, before the final single points, and energies count from form A. A letter stands for all of a form's copies by symmetry, and a hop may be taken either way. Up to five of the lowest forms are listed, with those on the path. Other atoms than those named may lie well off their sites.", "forms": {"A": {"r2SCAN_energy_eV": 0.0, "is": "Co on a site of W, with a site of W empty 2.7 Å from its own. Nearest to the guest are 7 W at 2.71 to 2.72 Å and 6 W at 3.13 to 3.14 Å."}, "B": {"r2SCAN_energy_eV": 0.23, "is": "Co on a site of W, with a site of W empty 3.2 Å from its own. Nearest to the guest are 8 W at 2.69 to 2.75 Å and 5 W at 3.14 to 3.18 Å."}, "C": {"r2SCAN_energy_eV": 0.23, "is": "Co on a site of W, with a site of W empty 4.5 Å from its own. Nearest to the guest are 8 W at 2.73 to 2.74 Å and 6 W at 3.13 to 3.15 Å."}}, "hops": [{"hop": 1, "between": ["A", "B"], "largest_moves": "W by 2.7 Å", "r2SCAN_energies_along_it_eV": [0.0, 0.4, 1.24, 1.65, 1.48, 1.27, 0.65, 0.23], "is_the_highest": true}, {"hop": 2, "between": ["A", "A"], "largest_moves": "Co by 2.8 Å", "r2SCAN_energies_along_it_eV": [0.0, 0.54, 0.8, 0.78, 0.8, 0.59, 0.19, 0.0]}], "a_sequence_of_hops_that_repeats": [1, 1, 2], "at_the_highest_saddle": "Nearest to the guest are 8 W at 2.66 to 2.79 Å and 5 W at 3.11 to 3.14 Å."}, "r2SCAN_as_relaxed_by_sites_in_the_supercell_eV": {"128": 1.65}, "structures": {"about": "The cells are the host's r²SCAN ones. The atoms are those within 4.5 Å of the guest, in Å from it, as r²SCAN relaxed them. The saddle needn't lie beside the lowest form.", "space_group": "Im-3m (229)", "conventional_cell_ang": [[3.169, 0.0, 0.0], [0.0, 3.169, 0.0], [0.0, 0.0, 3.169]], "supercell_ang": [[0.0, 12.676, 0.0], [12.676, 0.0, 0.0], [0.0, 0.0, -12.676]], "lowest_form": ["Co 0.00 0.00 0.00", "W -1.56 -1.56 1.56", "W -1.55 1.59 1.55", "W 1.59 -1.55 1.55", "W -1.55 -1.55 -1.59", "W 1.59 1.58 1.54", "W -1.54 1.59 -1.59", "W 1.59 -1.54 -1.59", "W -3.13 0.01 -0.01", "W 0.01 0.01 3.14", "W 0.01 -3.14 -0.01", "W 0.03 3.14 -0.03", "W 3.14 0.03 -0.03", "W 0.03 0.03 -3.14", "W -3.15 0.01 3.15", "W 0.01 -3.15 3.15", "W -3.15 -3.16 -0.01", "W 0.02 3.16 -3.16", "W 3.16 3.16 -0.02", "W 3.16 0.02 -3.16", "W 0.01 3.17 3.16", "W 3.17 0.01 3.16", "W -3.16 3.17 -0.01", "W 3.17 -3.16 -0.01", "W -3.16 0.01 -3.17", "W 0.01 -3.16 -3.17"], "highest_saddle": ["Co 0.00 0.00 0.00", "W 0.62 2.51 -0.62", "W -1.51 1.62 1.51", "W -1.56 -1.55 1.56", "W 1.60 -1.53 1.55", "W -1.55 -1.53 -1.60", "W 1.60 -1.51 -1.60", "W 1.63 1.59 1.62", "W -1.62 1.59 -1.63", "W 0.02 -3.11 -0.02", "W 3.12 0.09 -0.04", "W 0.04 0.09 -3.12", "W 0.01 0.03 3.14", "W -3.14 0.03 -0.02", "W -3.14 0.04 3.14", "W 0.02 -3.13 3.14", "W -3.14 -3.13 -0.02", "W 3.18 -3.12 -0.02", "W 0.02 -3.12 -3.18", "W 0.03 3.20 3.11", "W -3.11 3.20 -0.03", "W 3.17 0.05 -3.17", "W 3.19 0.03 3.16", "W -3.16 0.03 -3.19"]}, "warnings_in_any_run_including_those_set_aside": {"cutoff_below_recommended": "The cutoff of 420 eV is below the recommended 500 eV.", "neb_electronic_states": "The barrier may be based on energies from two different electronic states."}, "run_times": ["a stretch of the search, which is many r²SCAN relaxations and elastic bands, in our DFT code, 5 runs (127 atoms): 3,404 to 7,878 s each on 32 vCPUs (AMD EPYC, Intel Xeon).", "r²SCAN single point, at the higher cutoff and on the finer mesh, in our DFT code, 10 runs (127 atoms): 399 to 5,267 s each on 32 vCPUs (AMD EPYC, Intel Xeon).", "r²SCAN relaxation and single point of a cell without the pair, in our DFT code, 2 runs (127 to 128 atoms): 449 to 454 s each on 16 vCPUs (AMD EPYC).", "r²SCAN relaxation and single point of a cell without the pair, in our DFT code, 4 runs (127 to 128 atoms): 595 to 999 s each on 32 vCPUs (AMD EPYC)."]}